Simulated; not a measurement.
{"formula": "CaAgSi", "space_group": "P-6m2", "property": "plasma frequency and Fermi velocity", "method": {"name": "r²SCAN", "program": "The DFT code and BoltzTraP2 26.3.1", "known_error": "In our tests on 28 metals, its plasma frequencies missed the measured ones by 13% in the median and were mostly too high, most of all in the magnets Fe and FeSn, at 1.7 and 2.6 times the measured."}, "notes": ["BoltzTraP2 interpolated the bands from 595 irreducible k-points. The sums over the Fermi surface are at 300 K, without spin–orbit coupling. The plasma frequency is Drude's, unscreened. All electrons are taken to have one mean free path λ, which isn't calculated. Correlations that make electrons heavier are left out."], "caution": "The crystal's structure or ground state is in some doubt; see the notes after the results.", "values": {"plasma_frequency_eV": 3.31, "rms_fermi_velocity_1e5_m_per_s": 7.74, "resistivity_times_mean_free_path_1e-16_ohm_m2": 35.7, "lowest_plasma_frequency_eV": 0.65, "highest_plasma_frequency_eV": 4.03, "resistivity_times_mean_free_path_along_best_axis_1e-16_ohm_m2": 24.1, "resistivity_times_mean_free_path_along_worst_axis_1e-16_ohm_m2": null}, "structure": {"cell": {"a": 4.495, "c": 10.826}, "sites": [["Ca", "1a", 0, 0, 0], ["Ca", "2g", 0, 0, 0.327], ["Ag", "1d", "1/3", "2/3", 0.5], ["Ag", "2i", "2/3", "1/3", 0.1632], ["Si", "1f", "2/3", "1/3", 0.5], ["Si", "2h", "1/3", "2/3", 0.1248]], "relaxed_in": "r²SCAN", "starting_structure": "a guess, made by putting other elements into another crystal's structure, and relaxing or resizing it with learned potentials"}, "ground_state": {"method": "r²SCAN", "program": "dft", "energy_above_hull_meV_per_atom": 22, "magnetic_order": "none"}, "notes_on_the_results": {"notes": ["The plasma frequency is 4.03 eV in the ab plane and 0.65 along c, with a root mean square of 3.31. On their own k-mesh, these sums have 0.15 states per eV and atom at the Fermi level.", "The resistivity times λ is 24.1 × 10⁻¹⁶ Ω m² in the ab plane and 1000 along c, with a harmonic mean of 35.7. A product of over 999 isn't given as a value, since it is only rough, and the k-mesh's noise can make it far too low.", "The remaining notes are on the crystal's structure and ground state.", "Another structure of this formula, one from OQMD in space group Imm2, lies 21 meV per atom below the crystal."]}, "run_times": {"this_property": ["r²SCAN single point with band energies, 2 runs (9 atoms, 324 k-points): 49 s (bands at 48 k-points) and 71 s (bands at 108 k-points) on 4 vCPUs (Intel Xeon).", "r²SCAN single point with band energies, 5 runs (9 atoms, 324 k-points): from 11 s to 19 s (both of those: bands at 320 k-points) on 16 vCPUs, summing to 69 s.", "BoltzTraP2, band interpolation and Boltzmann transport, 4 runs (9 atoms, 6 bands): from 4 s (48 irreducible k-points) to 7 s (595 irreducible k-points) on 4 vCPUs (AMD EPYC), summing to 21 s.", "Together these used 28 vCPU-minutes."]}}